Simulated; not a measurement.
{"step": "RhCl(PF3)2* → RhCl(PF3)* + PF3*", "covered_by": "CO*, 12 in the cell, or 7.6 a nm²", "face": "Rh(111)", "about": "Part of a network of reactions for the thermal atomic layer deposition of Rh on itself. The slab was cut from the crystal at rev-vdW-DF2's lattice (a = 3.811 Å), and is 6.6 Å thick, with its lowest 50% of atoms held. In rev-vdW-DF2's tests of this slab with Cl, CO and an adatom, a finer k-mesh than the energies' moved an energy of adsorption by up to 0.01 eV (0.6%), a wider cell (where the site was the same) by 0.04 eV (2.1%), and more held layers by 0.06 eV (3.0%), where the percentages are of those energies' mean size. The clean slab has no moment in rev-vdW-DF2, but r²SCAN+rVV10 has a magnetic state that is 3 meV an atom lower, which isn't used.", "method": "Plane-wave PAW DFT in our DFT code. rev-vdW-DF2 made the structures and vibrations, from starts that learned potentials proposed, and r²SCAN+rVV10, optB88-vdW and RPBE are single points on those structures. optB88-vdW is close kin to rev-vdW-DF2, so their agreement shows little. RPBE has no dispersion, so it binds large fragments too weakly, to the slab and to each other. A star marks what is adsorbed. Energies are electronic, with no zero-point energy unless they say so. PET-MAD ran with D3 dispersion. The slab is Rh100, with its lowest 50 atoms held, in a cell of 1.57 nm² by 25 Å, with a dipole correction. Its k-mesh is 2×2 shifted for structures and 3×3 for energies, which are extrapolated from a Gaussian smearing of 0.2 eV. Each energy had a search for lower electronic states. rev-vdW-DF2's also tested for a magnet, and the other methods have spin only where it found one. In a bond or a structure the slab's atoms are marked (s) and the layer's (l), and z is from the slab's highest atom under the layer alone. Atoms count as bonded within 1.22 times the sum of their covalent radii plus 0.1 Å, and hollows of different stacking aren't told apart. Wavenumbers are with the slab held still, so by the reduced mass the stretch of a bond to one of its atoms is too low, by up to about half where that atom is much the lighter. The layer is held still too, so the stretch of a heavy atom's bond to one of its light atoms can be several times too low. The layer's copies are spectators, and whatever the equation names is added to them. Every structure has that same count, which stay whole on the slab but are arranged anew, and its energy is taken against the layer alone, as its own search arranged it, which needn't be the lowest way. What is added can squeeze the spectators into the rest of a small cell, which can cost more than on a wide face at this coverage. Only a metal atom that is added, bare or in a complex, may bond to spectators, and not if one of its ligands is their like. Any other bond to one counts as another species, and so as another step. Whether such a layer would form, or last at a process's temperature, isn't tested here. Each reactant and product is at its lowest found, in a cell of its own with the whole layer. But RhCl(PF3)2* was sought by landing the free molecule, so a lower form may lie behind a barrier. A path may pass through such a form, and the values still count from the given one.", "the_layer_alone_in_rev-vdW-DF2": {"copies_by_their_bonds": {"C to 3 Rh": 9, "C to 1 Rh": 3}}, "search": "The learned potential PET-MAD began 18 scans and 40 guesses with the bonds half made, tried tops in 112 further arrangements of the spectators, and refined the lowest. DFT tried 3 of its lowest paths, and a lower one may exist. Moves between sites, of the spectators too, are taken to be faster than the step.", "known_errors": ["Against 15 barriers of small molecules on Ru, Rh, Ir and NiAl, derived from measurements (three are those of functionals that match molecular beams, one of them RPBE), the mean absolute error was 0.41 eV (46% of the mean size) in rev-vdW-DF2, 0.50 (55%) in r²SCAN+rVV10, 0.35 (39%) in optB88-vdW and 0.16 (18%) in RPBE. On average rev-vdW-DF2 put the 7 from the gas 0.56 eV (77%) too low, the 5 splittings on the surface 0.29 eV (31%) too low and the 3 recombinations 0.28 eV (22%) too high. In rev-vdW-DF2, 29 differences between them of over 0.2 eV (0.87 on average) were 58% off, and 86% had the right sign. So rev-vdW-DF2 missed our pass mark (0.2 eV and 25%, with differences under 50% off and 85% right in sign). RPBE met it. Trends between faces are barely tested. No measured case had a halogen, a precursor or a large ligand, or was on Mo or a silicide.", "In all 26 whole reactions that were checked against tabulated enthalpies (of metal halides, carbonyls and RuO₄), all four methods put the way from the gaseous precursor to the film too far uphill, by a mean 1.6 to 1.9 eV a molecule (47% to 57% of the mean size). Their spread doesn't show this error, and how it's shared among the steps is unknown.", "That check is of clean faces. Among spectators only two values were checked, water's binding among O on Ru and CO's barrier to burning among O on Rh (with 0.44 of a layer, against the measured 0.5), and the mean absolute error was 0.18 eV (20% of the mean size) in rev-vdW-DF2, 0.33 (37%) in r²SCAN+rVV10, 0.18 (21%) in optB88-vdW and 0.27 (30%) in RPBE. These are too few for a pass.", "A lower arrangement may exist. A fragment that is no step's reactant has seldom had such a start.", "Of 161 random states and tops on covered faces, a search twice as long from another seed found one lower by over 0.1 eV for 29 (18%), by 1.12 eV at most, and only a higher one for 25. It found one for 1 of the 2 that had none.", "In 14 random cases with no spin in the narrower cells, VASP's r²SCAN+rVV10 gave the saddles' heights over their two ends within 0.008 eV of this program's on average (1.0% of their mean size), and 0.04 eV at worst."], "outcome": "The top is a saddle that was converged on DFT's forces, with a negative curvature along its mode. DFT relaxations from its two sides gave the structures before and after it. Those could stop at 0.05 eV/Å, so either may be a shelf and no true minimum. The Rh–F distance is already 2.55 Å in the minimum before this saddle, which is past what counts as a bond. ", "top_above_the_reactants_eV": {"covered": {"rev-vdW-DF2": 0.43, "r²SCAN+rVV10": 0.33, "optB88-vdW": 0.52, "RPBE": 0.75, "range": "0.42 eV, 83% of their mean size (0.19 eV without RPBE)"}, "clean": {"rev-vdW-DF2": 0.13, "r²SCAN+rVV10": 0.19, "optB88-vdW": 0.13, "RPBE": 0.08}}, "top_above_the_free_molecule_eV": {"covered": {"rev-vdW-DF2": -2.13, "r²SCAN+rVV10": -2.8, "optB88-vdW": -2.27, "RPBE": 0.85, "range": "3.65 eV, 181% of their mean size (0.67 eV without RPBE)", "signs": "differ, but only by RPBE's"}, "clean": {"rev-vdW-DF2": -3.2, "r²SCAN+rVV10": -3.67, "optB88-vdW": -3.27, "RPBE": -1.4}}, "rise_of_the_top_from_the_clean_face_eV": {"rev-vdW-DF2": 1.07, "r²SCAN+rVV10": 0.87, "optB88-vdW": 1.0, "RPBE": 2.25, "range": "1.38 eV, 106% of their mean size (0.20 eV without RPBE)", "signs": "agree"}, "entrance": "PET-MAD pressed the molecule through the layer onto the slab and lifted it off in several ways, and DFT relaxed only the highest point of the lowest one or two, with the height of its centre held and springs that keep its bonds from stretching far, which can raise it. A point whose layer then moved by over 0.8 Å is passed over, so the easiest way in may be lower. It lay 4.8 Å from the slab, and at 0.29 eV against the free molecule in rev-vdW-DF2. It was still 1.7 Å above the layer there, so that energy probably comes from bending the molecule or rearranging the layer, which weren't told apart. It may be a real cost of getting ready to bind, or may be the search's. The layer moved by up to 0.5 Å in that relaxation, so a point further in may lie higher.", "rates": {"about": "By transition-state theory, at kT/h over the highest in free energy of the top and the two sides, with no tunnelling, diffusion or count of equivalent paths. Where two fragments meet, a constant is per site, and is to be multiplied by both coverages. The adsorbate's atoms vibrate harmonically on a rigid slab, with imaginary modes and those under 50 cm⁻¹ raised to that, which understates the entropy of what is loosely bound. They leave out the layer's own vibrations and the entropy of its arrangements. The products apart have no energy here, so no rise to them is counted.", "°C": [200, 300, 400], "forward": {"rev-vdW-DF2_zero_point_change_to_the_top_eV": -0.02, "rev-vdW-DF2_prefactor_over_the_top_at_300_°C_per_s": "2.3e+12", "log10_rate_constant_per_s": {"rev-vdW-DF2": [8.0, 8.8, 9.3], "r²SCAN+rVV10": [9.1, 9.7, 10.1], "optB88-vdW": [7.1, 8.0, 8.7], "RPBE": [4.6, 6.0, 6.9], "range": [4.5, 3.7, 3.2], "range_without_RPBE": [2.0, 1.7, 1.4]}}, "from_the_gas": {"about": "Of an ideal gas that is trapped at every collision, and then either leaves or takes this step, on 15 sites a nm². It assumes a free way to where the path begins, which may be a ready hole in the layer, so the real chance may be orders of magnitude lower.", "collisions_per_site_and_s_at_10_Pa": [4600.0, 4100.0, 3800.0], "log10_chance_per_collision_if_the_way_in_is_free": {"rev-vdW-DF2": [0.0, 0.0, 0.0], "r²SCAN+rVV10": [0.0, 0.0, 0.0], "optB88-vdW": [0.0, 0.0, 0.0], "RPBE": [-15.8, -14.1, -12.8], "range": [15.8, 14.1, 12.8], "range_without_RPBE": [0.0, 0.0, 0.0]}}}, "in_rev-vdW-DF2": {"apart": {"RhCl(PF3)2*": "Rh to 3 Rh; Cl to 1 Rh"}, "along_the_path": {"before": {"eV_against_the_top_on_the_structures_mesh": -0.03, "parting_Rh1–F10_Å": 2.55, "bonded": "Rh to 3 Rh; Cl to 1 Rh; P to 3 Rh"}, "top": {"eV_against_the_top_on_the_structures_mesh": 0.0, "parting_Rh1–F10_Å": 2.67, "bonded": "Rh to 3 Rh; Cl to 1 Rh; P to 3 Rh"}, "after": {"eV_against_the_top_on_the_structures_mesh": -0.26, "parting_Rh1–F10_Å": 3.31, "bonded": "Rh to 3 Rh; Cl to 1 Rh; P to 1 Rh"}}, "at_the_top": {"bonds_to_the_slab_Å": {"Rh1–Rh(s)": [2.5, 2.6, 2.66], "Cl2–Rh(s)": [2.4], "P8–Rh(s)": [2.26, 2.59, 2.97]}, "own_bonds_Å": {"Rh1–Cl2": 2.35, "Rh1–P4": 2.18, "F3–P4": 1.57, "P4–F5": 1.56, "P4–F6": 1.57, "F7–P8": 1.58, "P8–F9": 1.58, "P8–F10": 1.62}, "bader_charge_e": 0.04, "bader_charges_e": {"Rh1": 0.22, "Cl2": -0.34, "F3": -0.79, "P4": 2.51, "F5": -0.78, "F6": -0.77, "F7": -0.79, "P8": 2.35, "F9": -0.78, "F10": -0.79}, "work_function_eV": {"the_layer_alone": 6.87, "with_it": 6.69}, "wavenumbers_cm-1": "51i 42 51 67 70 74 82 92 101 135 140 169 185 188 201 203 254 274 334 344 353 355 476 488 702 781 817 820 860 868", "to_the_nearest_spectators_Å": ["F9–O(l) 2.77", "F7–O(l) 2.79", "F5–O(l) 2.83"], "structure_Å": "Rh1 0.00 0.00 1.91; Cl2 -1.95 1.26 2.28; F3 0.19 -3.01 3.10; P4 -0.12 -1.52 3.48; F5 -1.46 -1.72 4.25; F6 0.84 -1.35 4.70; F7 0.69 3.22 2.80; P8 1.95 2.79 1.93; F9 3.04 3.57 2.76; F10 2.13 1.39 2.73; Rh(s) -1.04 -0.85 -0.20; Rh(s) 1.63 -0.83 -0.01; Rh(s) 0.30 1.52 -0.18; Rh(s) -2.36 1.51 -0.07; Rh(s) 1.66 3.80 -0.07; Rh(s) 2.95 1.54 -0.09; O(l) 5.78 3.21 2.53; O(l) -1.16 5.29 2.55; O(l) -3.66 -2.13 2.51"}}, "doubts": ["Some of these results are doubtful; see the notes after them."], "notes_on_the_results": {"doubts": ["On PET-MAD 12 of 64 starts of RhCl(PF3)2* on the clean face broke up, so it may split as it lands. Its state is only the lowest that stayed whole."]}, "run_times": ["a search for a fragment's layers with the learned potential PET-MAD (162 atoms): 3,281 s on 16 vCPUs (AMD EPYC).", "anneals by molecular dynamics, and relaxations with a learned potential, and not DFT (124 atoms): 139 s on one shared H100.", "relaxations with a learned potential, and not DFT (124 atoms): 2 s on one shared H100.", "rev-vdW-DF2 relaxation of a slab in our DFT code, 4 runs (124 atoms): 182 to 451 s each on 16 vCPUs (AMD EPYC, Intel Xeon).", "rev-vdW-DF2 single point on a slab in our DFT code, with a search for lower electronic states, 3 runs (124 to 134 atoms): 210 to 3,035 s each on 16 vCPUs (Intel Xeon).", "a search for a fragment's poses with the learned potential PET-MAD (110 atoms): 782 s on 16 vCPUs (AMD EPYC).", "a search for a step's saddles with the learned potential PET-MAD, 2 runs (110 to 134 atoms): 2,114 to 3,172 s each on 16 vCPUs (AMD EPYC).", "a search for a fragment's poses among spectators with the learned potential PET-MAD (134 atoms): 1,391 s on 16 vCPUs (Intel Xeon).", "rev-vdW-DF2 search for a saddle and its ends in our DFT code, with the learned potential PET-MAD choosing the steps, 3 runs (134 atoms): 458 to 4,543 s each on 16 vCPUs (AMD EPYC, Intel Xeon).", "r²SCAN+rVV10 single point on a slab in our DFT code, with a search for lower electronic states, 2 runs (124 to 134 atoms): 574 to 1,209 s each on 16 vCPUs (AMD EPYC, Intel Xeon).", "optB88-vdW single point on a slab in our DFT code, with a search for lower electronic states, 2 runs (124 to 134 atoms): 226 to 299 s each on 16 vCPUs (AMD EPYC, Intel Xeon).", "RPBE single point on a slab in our DFT code, with a search for lower electronic states, 2 runs (124 to 134 atoms): 93 to 295 s each on 16 vCPUs (AMD EPYC, Intel Xeon).", "rev-vdW-DF2 force constants of an adsorbate by finite differences in our DFT code, 2 runs (134 atoms): 1,647 to 1,665 s each on 16 vCPUs (Intel Xeon)."]}